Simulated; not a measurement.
{"formula": "SrAg2Au4", "space_group": "I4/mmm", "property": "optical response and colour of a metal", "method": {"name": "r²SCAN", "program": "dft", "known_error": "In our tests on 21 metals, its reflectance near 633 nm missed the measured one by 4 percentage points in the median, but by 19 to 28 in copper, TiN and AuAl₂, and in an earlier test by 38 in VN."}, "notes": ["The spectrum is that of independent particles, without local fields or spin–orbit coupling. The free electrons' damping isn't calculated, but taken as 0.1 eV. The transitions between bands are smeared by 0.1 eV, and their lifetimes, which would smooth peaks and dips, are left out.", "A reflectance is a flat surface's at normal incidence, and the colour is that of its mirror reflection in daylight. They and ε are means over polarisations. The film is free-standing and has that mean ε, and the sunlight is AM1.5G. The sphere is far smaller than the wavelength, and a value for a range is a mean over photon energy.", "r²SCAN puts the filled d bands of Ag and Au too high, so any transitions from them begin too low, in a true metal by some tenths of an eV.", "The lowest plasmon is taken as the first energy at which ε₁ rises through zero with an ε₂ under 2, or under 5 if that zero is sharp."], "structure": {"cell": {"a": 7.246, "c": 5.417}, "sites": [["Sr", "2a", 0, 0, 0], ["Ag", "4d", 0, 0.5, 0.25], ["Au", "8h", 0.3049, 0.3049, 0]], "relaxed_in": "r²SCAN", "starting_structure": "a calculated one from the Alexandria database"}, "values": {"unscreened_plasma_energy_of_free_electrons_eV": 5.44, "least_unscreened_plasma_energy_over_polarisations_eV": 4.99, "polarisation_of_plasmon_and_onset": "across c", "lowest_plasmon_eV": null, "interband_onset_eV": null, "reflectance_percent": {"450 nm": 50, "550 nm": 71, "633 nm": 72, "650 nm": 71}, "permittivity_at_633_nm": {"ε1": -15, "ε2": 17}, "interband_ε2": {"0.5 eV": 19, "0.75 eV": 26, "1 eV": 20, "1.25 eV": 29, "1.5 eV": 31, "2 eV": 15, "3 eV": 6.0, "5 eV": 4.4}, "plasmonic_quality_−ε1/ε2_at_633_nm": 0.85, "colour_CIELAB": {"L*": 87, "a*": -5, "b*": 16, "C*": 17}, "sunlight_absorbed_by_an_opaque_piece_percent": 34, "daylight_through_a_10_nm_film_percent": 34, "width_of_hyperbolic_range_eV": 0.0, "absorption_of_a_small_sphere_in_water_um2_per_um3": {"400 to 700 nm": 30, "700 to 1350 nm": 4.6}, "mean_interband_ε2_from_800_to_2500_nm": 25}, "ground_state": {"method": "r²SCAN", "program": "dft", "energy_above_hull_meV_per_atom": 4, "magnetic_order": "none"}, "notes_on_the_results": {"notes": ["The free electrons' plasma energy is 5.44 eV (5.7 across c and 5.0 along c). The plasmon is given for light polarised across c, where the crystal conducts best. That polarisation's ε₁ first rises through zero at 3.20 eV, but with an ε₂ of 5.6 that is too damped to count as a plasmon. That polarisation has no plasmon up to 23 eV.", "Up to 8 eV, the mean ε₂ of the transitions between bands has a local peak of 30 at 1.4 eV. For light polarised across c, the ε₂ of the transitions between bands is already over 1 at 0.3 eV, the lowest energy that is looked at, so no onset is given.", "At 633 nm, depending on the polarisation, it reflects 73% across c and 70% along c, a contrast of 3 points.", "Between 0.5 and 5 eV, a small sphere of it in water absorbs with its most prominent peak at 2.75 eV, where its cross-section for each volume is 51 μm² per μm³ and ε is −3.2 + 4.9i for the polarisation that absorbs most. By 5 eV that cross-section has risen further, to 96. The sphere's plasmon needs ε₁ near −3.5 and a small ε₂.", "From 3.21 eV to 3.79 eV, ε₁ is negative for one polarisation and positive for another, and that is the widest of several such stretches. But to count as hyperbolic it has to be larger in size than ε₂ in both, and no such range is 0.05 eV wide. Within that stretch it comes nearest at 3.40 eV, where ε is 0.87 + 6.6i across c and −2.4 + 6.9i along c."]}, "run_times": {"this_property": ["r²SCAN single point with independent-particle optics (7 atoms, 8×8×8 k-mesh, 110 bands, k·p interpolation between the k-points): 55 s on 4 vCPUs (AMD EPYC)."]}}